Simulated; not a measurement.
{"formula": "Ba2PdAu7", "space_group": "P-4m2", "property": "relaxed structure and formation energy", "method": {"name": "r²SCAN", "program": "our DFT code", "known_error": "On alloys and other crystals with few anions or none in our tests, it missed measured formation enthalpies by 0.05 eV per atom and volumes by 1.5% on average. Its competing phases and elements may have used any of our builds. Put on one zero, their energies agreed within 0.13 meV per atom in nine of ten, but about one magnetic run in fifty ended in another state."}, "notes": ["A learned potential took the relaxation's first steps, and DFT finished it. No distortion of lower symmetry was looked for, except any that an order of spins or orbitals brings, so the crystal may be unstable against one.", "The values with spin–orbit coupling rest on a further run, with no atom moved. All the others leave it out.", "The hull is built from a list of measured and predicted phases of these elements, in the same method. Most of those were relaxed by a learned potential and then loosely by DFT, which in a few left the potential's cell as it was.", "In our tests the cohesive energies of 22 transition metals missed by 0.4 eV per atom on average, and a compound carries its elements' errors in proportion.", "The states at the Fermi level are averaged over about 0.1 eV.", "A label such as Au1 counts that element's sites, in the structure's order.", "The formation energy is relative to bcc Ba, fcc Pd (ferromagnetic in r²SCAN, unlike the real metal; the moments lower that metal by about 10 meV per Pd atom) and fcc Au.", "Our list of phases has no other structure of this formula, so none was compared."], "structure": {"cell": {"a": 4.414, "c": 12.12}, "sites": [["Ba", "2g", 0, 0.5, 0.2452], ["Pd", "1a", 0, 0, 0], ["Au", "1b", 0.5, 0.5, 0], ["Au", "1c", 0.5, 0.5, 0.5], ["Au", "1d", 0, 0, 0.5], ["Au", "2g", 0, 0.5, 0.642], ["Au", "2g", 0, 0.5, 0.8618]], "relaxed_in": "r²SCAN", "before_relaxation": {"source": "a calculated one from the Alexandria database", "space_group": "P-4m2", "cell": {"a": 4.421, "c": 12.431}, "sites": [["Ba", "2g", 0, 0.5, 0.2445], ["Pd", "1a", 0, 0, 0], ["Au", "1b", 0.5, 0.5, 0], ["Au", "1c", 0.5, 0.5, 0.5], ["Au", "1d", 0, 0, 0.5], ["Au", "2g", 0, 0.5, 0.6432], ["Au", "2g", 0, 0.5, 0.8608]]}}, "values": {"formation_energy_eV_per_atom": -0.507, "energy_above_hull_meV_per_atom": 65, "cohesive_energy_eV_per_atom": 3.72, "band_gap_eV": 0.0, "states_at_fermi_level_per_eV_per_atom": 0.19, "unenhanced_sommerfeld_coefficient_mJ_per_K2_per_mol_of_atoms": 0.46, "density_g_per_cm3": 12.37, "volume_Å3_per_atom": 23.62, "magnetic_order": "none", "formation_energy_with_spin_orbit_eV_per_atom": -0.502, "band_gap_with_spin_orbit_eV": 0.0, "states_at_fermi_level_with_spin_orbit_per_eV_per_atom": 0.2, "dimensions_of_bonding": 3, "is_polar": false, "nearest_neighbours_Å": {"Au–Au": 2.66, "Pd–Au": 2.77, "Ba–Au": 3.38}, "neighbours": {"Ba": "14 Au at 3.38 to 3.80 Å and 2 Pd at 3.70 Å", "Pd": "8 Au (4 at 2.77 and 4 at 3.12 Å) and 4 Ba at 3.70 Å [distorted cuboctahedron]", "Au1": "4 Au at 2.77 Å, 4 Pd at 3.12 Å and 4 Ba at 3.70 Å [distorted cuboctahedron]", "Au2 and Au3": "8 Au at 2.80 to 3.12 Å and 4 Ba at 3.80 Å [distorted cuboctahedron]", "Au4": "5 Au (1 at 2.66 and 4 at 2.80 Å) and 4 Ba at 3.41 Å", "Au5": "3 Au (1 at 2.66 and 2 at 2.77 Å), 2 Pd at 2.77 Å and 4 Ba at 3.38 Å"}, "lowest_mixture_of_other_formulas": [{"formula": "BaAu5", "space_group": "P6/mmm", "share_of_atoms": 0.5, "formation_energy_eV_per_atom": -0.486, "structure_is_from": "the Materials Project"}, {"formula": "BaPd2Au3", "space_group": "P6/mmm", "share_of_atoms": 0.3, "formation_energy_eV_per_atom": -0.552, "structure_is_from": "Alexandria"}, {"formula": "BaAu2", "space_group": "P6/mmm", "share_of_atoms": 0.2, "formation_energy_eV_per_atom": -0.816, "structure_is_from": "the Materials Project"}], "energy_above_that_mixture_meV_per_atom": 65}, "repeats": [{"of": "relaxation and ground state", "report": ["VASP relaxed Ba₂PdAu₇ again in r²SCAN, from our DFT code's structure but with its own starting spins, with VASP's own PAW files and energies of the elements. Our DFT code's values are in brackets.", "It has space group P-4m2, with a = 4.418 Å (4.414 Å), c = 12.115 Å (12.120 Å), and no atom shifted by more than 0.010 Å within the cell.", "Formation energy: −0.509 eV per atom (−0.507).", "Volume: 23.64 Å³ per atom (23.62).", "Gap: 0.00 eV (0.00)."], "run_times": {"this_calculation": ["The learned potential PET-OMat, finite-difference Hessian to precondition DFT's relaxation (10 atoms): 8 s on 4 vCPUs (Intel Xeon)."]}}], "notes_on_the_results": {"notes": ["No lower state came from starting with parallel spins."]}, "run_times": {"relaxation_and_ground_state": ["The learned potential PET-MAD, first guess at the structure, which DFT may not use (10 atoms): 10 s on 4 vCPUs (Intel Xeon).", "Our DFT code, r²SCAN single point, 5 runs (10 atoms): from 12 s (128 k-points, light settings) to 41 s (128 k-points, spin-polarised, light settings) on 4 vCPUs (Intel Xeon), summing to 2.3 min.", "Our DFT code, r²SCAN relaxation (10 atoms, 243 k-points, 4 steps): 6 s on 16 vCPUs (AMD EPYC).", "Our DFT code, r²SCAN single point with band energies (10 atoms, 196 k-points, bands at 111 k-points): 28 s on 16 vCPUs (Intel Xeon).", "Our DFT code, r²SCAN single point with density of states (10 atoms, 147 k-points, 1,176-point k-mesh for the density of states): 16 s on 16 vCPUs (AMD EPYC).", "Our DFT code, r²SCAN+SOC single point with density of states (10 atoms, 147 k-points, 1,176-point k-mesh for the density of states): 33 s on 16 vCPUs (AMD EPYC).", "Together these used 32 vCPU-minutes."]}}